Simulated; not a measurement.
{"material": "amorphous SiO₂/largely crystalline HfO₂ with an oxide layer of 50% Ac and 50% Sn", "family": "dipole layers between amorphous silica and largely crystalline hafnia", "design": {"dopant": "Ac", "codopant": "Sn", "share": 50}, "added_cations_1e14_per_cm2": {"Ac": 3.63, "Sn": 3.63}, "method": "Learned potentials made this structure. NEP89 quenched the two films, and PET-MAD relaxed them, and then, with every mass set to 25 u, melted the middle of the stack at 5000 K, held it at 3200 K for 4.5 ps, cooled it to 1400 K in 9 ps and then to 100 K, and relaxed it. r²SCAN at 500 eV (PAW, Γ point, dipole correction) then relaxed it for up to 12 steps, towards 0.12 eV/Å. Atoms tagged 0 stayed where the potentials put them, and those tagged 2 moved as one body. The undoped stacks' and crystalline oxides' values were calculated beforehand in the DFT code, with the same PAW files. A threshold shift is the vacuum step of a blank, which is the same stack with a layer of HfO₂, less this stack's.", "check_against_measurements": "This method missed its check: for six elements, differences between mean shifts were 0.32 V off, where 0.25 was allowed and predicting no change gives 0.44. That supports a large change's direction, and not its size. The other quantities are unchecked. No measured shift was compared for Ac. No measured shift was compared for Sn.", "limits": "There is no silicon channel, gate metal or fixed charge, and the layer was put at the interface by hand. The potentials have no explicit long-range electrostatics. PET-MAD's energies favour large dipoles more than r²SCAN's do, so it probably exaggerates differences between layers. The slab's free faces can set its gap. The melt's height is fixed by an assumed volume for each oxide, which the added thickness mostly repeats.", "note": "This is one small glass. Its step scatters from glass to glass by 0.6 to 1.2 V, depending on the layer, so only the mean of many is a prediction. A state's shares are as the DFT code divides it among the atoms, and another division would give other shares.", "zero_of_the_shifts": "The blank only adds HfO₂ to HfO₂, which should shift nothing, yet its vacuum step lies 0.26 ± 0.05 V from that of the stack with no layer, for an unknown cause. So the zero of these shifts is unsure by about that much, and those from the blank were mostly more negative than the measured ones.", "threshold_shift_of_all_cells_V": {"mean": -0.503, "standard_error": 0.077, "cells": 111, "mean_from_the_stack_with_no_layer": -0.244}, "r2SCAN": {"vacuum_step_hafnia_less_silica_eV": -1.495, "slab_gap_eV": 1.547, "highest_filled_state_shares": {"O": 0.93, "Si": 0.01, "Hf": 0.01, "Ac": 0.05, "Sn": 0.0}, "lowest_empty_state_shares": {"O": 0.56, "Si": 0.04, "Hf": 0.01, "Ac": 0.0, "Sn": 0.38}, "threshold_shift_V": 0.761, "largest_force_left_eV_per_angstrom": 1.093, "dopants": {"Ac": {"effective_coordination_number": 6.14, "oxygen_bond_angstrom": 2.573, "share_of_its_oxygens_on_Si": 0.5, "share_of_its_oxygens_on_Hf": 0.5}, "Sn": {"effective_coordination_number": 4.86, "oxygen_bond_angstrom": 2.052, "share_of_its_oxygens_on_Si": 0.47, "share_of_its_oxygens_on_Hf": 0.47}}, "Si_O_Si_bridges": 42, "oxygens_on_one_Si": 12, "O_O_bonds": 0}, "structure_from_the_learned_potentials": {"cell_angstrom": [10.5, 10.5, 30.0], "elements": "O O Si O O O O O O O Si O O O Si Si O O Si Si O O Si Si O O Si O Si Si O Si Si Si Si Si O Si Si O Si O Si O O O O O Si O O O O O O Si O O O O O O O Si O O Si O O O O O O Hf Hf Hf O O O Hf O O O O O Hf O O O Hf Hf Hf O O O Hf O O O O O Hf O O O O O O O Hf O O O O Hf O Hf O O Hf Hf O O O Hf O O O O O Hf O Hf Hf Hf Hf O Hf O O O Hf O Hf Ac O Sn O O O Ac O O O O O Sn O O O Sn Sn Ac Ac O O", "tags": "1010001011010010111101101000001110001111111110101111000010000010000101112211222121112211111212222121121221212212111112122111222222211112111222211111111111111111111111", "positions_angstrom": [[8.42, 8.882, 10.188], [10.096, 2.97, 6.296], [1.132, 9.681, 11.476], [10.276, 7.886, 8.419], [8.275, 9.634, 7.776], [0.673, 5.413, 7.538], [8.236, 4.702, 10.66], [6.567, 9.819, 5.631], [1.207, 6.25, 9.949], [1.154, 0.347, 12.545], [7.968, 6.648, 6.645], [6.077, 6.958, 13.977], [10.433, 0.871, 7.84], [6.603, 4.826, 8.637], [6.011, 7.408, 12.359], [10.237, 1.318, 6.286], [1.289, 7.452, 14.338], [7.028, 1.916, 15.669], [8.321, 1.695, 12.217], [1.542, 5.001, 10.932], [8.426, 7.992, 5.789], [4.089, 2.014, 11.308], [7.015, 3.519, 15.991], [3.906, 7.888, 8.195], [4.327, 6.898, 12.076], [9.047, 0.356, 5.661], [1.273, 0.52, 8.672], [5.052, 3.951, 6.815], [8.095, 9.594, 6.163], [8.754, 8.41, 8.728], [5.67, 4.078, 11.024], [3.99, 8.289, 11.318], [3.243, 2.574, 10.032], [2.573, 0.771, 6.132], [4.541, 2.48, 7.266], [5.128, 10.182, 6.296], [2.506, 8.826, 11.682], [5.298, 2.873, 12.035], [8.687, 9.07, 11.76], [7.774, 8.02, 12.574], [6.707, 5.097, 10.296], [5.404, 8.95, 11.908], [1.589, 5.926, 13.928], [2.737, 4.089, 10.317], [1.902, 5.575, 12.377], [2.347, 10.496, 7.567], [5.533, 4.272, 15.861], [4.578, 6.407, 8.046], [9.383, 3.643, 10.298], [0.232, 4.06, 11.07], [6.528, 6.535, 10.994], [8.902, 2.177, 10.772], [7.896, 7.128, 8.214], [5.435, 1.147, 6.978], [3.135, 2.264, 6.47], [9.962, 4.317, 7.258], [6.722, 2.094, 12.313], [4.354, 2.448, 8.873], [2.32, 7.533, 7.956], [6.473, 6.124, 6.288], [8.878, 5.3, 6.535], [1.109, 0.936, 5.451], [4.081, 8.412, 9.694], [0.96, 6.769, 8.432], [9.624, 3.639, 8.705], [4.681, 8.892, 7.181], [5.628, 5.337, 7.438], [1.937, 1.764, 9.496], [3.78, 10.468, 5.372], [10.3, 8.762, 11.965], [4.679, 3.259, 13.458], [0.94, 9.975, 9.869], [5.637, 5.652, 22.617], [6.892, 2.15, 24.199], [8.595, 3.748, 19.168], [5.654, 1.968, 20.402], [8.36, 5.654, 22.804], [5.637, 2.151, 22.617], [5.6, 0.401, 24.574], [1.886, 9.194, 18.252], [5.598, 7.407, 24.573], [1.958, 2.597, 19.344], [4.426, 0.427, 21.062], [2.542, 0.614, 17.404], [0.345, 3.903, 24.565], [9.476, 7.403, 23.092], [1.665, 2.562, 15.078], [9.519, 7.277, 21.044], [7.452, 2.657, 20.292], [4.601, 0.589, 17.568], [1.235, 2.283, 17.234], [6.894, 9.149, 24.199], [6.142, 0.27, 19.201], [3.112, 2.153, 22.813], [5.64, 9.148, 22.615], [9.474, 3.902, 23.091], [0.346, 0.402, 24.566], [7.422, 5.409, 19.695], [8.362, 9.152, 22.805], [4.572, 3.926, 20.822], [9.7, 7.049, 16.906], [4.224, 7.405, 23.103], [1.174, 10.428, 19.85], [8.041, 7.401, 24.622], [2.786, 3.903, 24.625], [6.498, 7.746, 19.669], [5.598, 3.905, 24.574], [10.064, 3.896, 20.87], [8.039, 3.903, 24.617], [1.636, 9.151, 24.199], [8.837, 8.916, 18.945], [0.344, 7.402, 24.566], [3.965, 9.321, 18.638], [1.841, 5.311, 19.168], [5.603, 5.937, 20.35], [4.741, 2.371, 18.647], [0.46, 1.832, 20.424], [0.388, 5.647, 22.609], [5.841, 9.974, 16.461], [1.638, 5.65, 24.197], [6.893, 5.653, 24.198], [4.332, 7.427, 21.002], [8.958, 9.355, 15.11], [10.093, 1.687, 16.076], [9.475, 0.403, 23.093], [3.109, 9.155, 22.813], [2.785, 0.403, 24.628], [3.11, 5.654, 22.811], [0.384, 2.15, 22.611], [8.041, 0.401, 24.62], [4.226, 0.403, 23.104], [9.499, 0.476, 21.034], [8.163, 7.041, 18.496], [10.152, 9.143, 20.431], [5.183, 9.188, 20.233], [4.226, 3.905, 23.102], [0.298, 4.172, 16.839], [3.454, 3.989, 18.953], [4.66, 5.597, 18.641], [0.386, 9.148, 22.611], [8.358, 2.152, 22.805], [1.638, 2.152, 24.197], [2.784, 7.403, 24.626], [0.426, 5.865, 20.494], [8.443, 0.088, 17.059], [7.562, 3.589, 17.528], [3.59, 3.347, 15.117], [9.74, 5.61, 18.903], [8.372, 0.078, 12.234], [7.053, 7.005, 16.875], [8.526, 6.956, 14.769], [2.285, 7.402, 17.151], [4.31, 1.533, 15.709], [0.144, 5.166, 14.244], [2.866, 5.319, 14.835], [9.231, 2.282, 13.398], [5.801, 0.53, 14.556], [8.2, 4.287, 15.134], [0.403, 9.751, 17.132], [2.926, 3.62, 17.073], [10.069, 3.342, 14.871], [0.831, 6.023, 17.396], [0.699, 9.849, 14.667], [4.79, 6.657, 16.079], [1.04, 7.816, 19.626], [9.96, 2.142, 18.714]]}, "structure_after_r2SCAN": {"cell_angstrom": [10.5, 10.5, 30.0], "elements": "O O Si O O O O O O O Si O O O Si Si O O Si Si O O Si Si O O Si O Si Si O Si Si Si Si Si O Si Si O Si O Si O O O O O Si O O O O O O Si O O O O O O O Si O O Si O O O O O O Hf Hf Hf O O O Hf O O O O O Hf O O O Hf Hf Hf O O O Hf O O O O O Hf O O O O O O O Hf O O O O Hf O Hf O O Hf Hf O O O Hf O O O O O Hf O Hf Hf Hf Hf O Hf O O O Hf O Hf Ac O Sn O O O Ac O O O O O Sn O O O Sn Sn Ac Ac O O", "tags": "1010001011010010111101101000001110001111111110101111000010000010000101112211222121112211111212222121121221212212111112122111222222211112111222211111111111111111111111", "positions_angstrom": [[8.362, 8.902, 10.172], [10.096, 2.97, 6.296], [1.019, 9.711, 11.403], [10.276, 7.886, 8.419], [8.275, 9.634, 7.776], [0.673, 5.413, 7.538], [8.305, 4.732, 10.679], [6.567, 9.819, 5.631], [1.144, 6.22, 9.956], [0.897, 0.423, 12.38], [7.968, 6.648, 6.645], [6.091, 6.545, 13.802], [10.433, 0.871, 7.84], [6.603, 4.826, 8.637], [6.024, 7.206, 12.333], [10.237, 1.318, 6.286], [1.151, 7.112, 14.179], [7.067, 1.379, 15.083], [8.173, 1.577, 12.088], [1.509, 4.91, 10.847], [8.426, 7.992, 5.789], [3.953, 1.964, 11.272], [7.027, 2.928, 15.71], [3.906, 7.888, 8.195], [4.349, 7.043, 11.986], [9.047, 0.356, 5.661], [1.273, 0.52, 8.672], [5.052, 3.951, 6.815], [8.095, 9.594, 6.163], [8.754, 8.41, 8.728], [5.852, 3.842, 10.939], [3.926, 8.452, 11.346], [3.192, 2.568, 9.964], [2.573, 0.771, 6.132], [4.541, 2.48, 7.266], [5.128, 10.182, 6.296], [2.456, 8.947, 11.766], [5.213, 2.773, 11.943], [8.637, 8.984, 11.745], [7.62, 7.964, 12.48], [6.757, 5.004, 10.26], [5.276, 9.12, 12.295], [1.539, 5.607, 13.817], [2.732, 4.101, 10.152], [2.002, 5.378, 12.288], [2.347, 10.496, 7.567], [5.544, 3.62, 15.681], [4.578, 6.407, 8.046], [9.349, 3.566, 10.28], [0.243, 3.903, 11.021], [6.44, 6.432, 10.918], [8.63, 2.13, 10.622], [7.896, 7.128, 8.214], [5.435, 1.147, 6.978], [3.135, 2.264, 6.47], [9.962, 4.317, 7.258], [6.458, 1.707, 12.308], [4.354, 2.448, 8.873], [2.32, 7.533, 7.956], [6.473, 6.124, 6.288], [8.878, 5.3, 6.535], [1.109, 0.936, 5.451], [4.079, 8.515, 9.723], [0.96, 6.769, 8.432], [9.624, 3.639, 8.705], [4.681, 8.892, 7.181], [5.628, 5.337, 7.438], [1.881, 1.764, 9.492], [3.78, 10.468, 5.372], [10.247, 8.686, 11.894], [4.606, 3.453, 13.245], [0.943, 9.904, 9.795], [5.636, 5.01, 22.206], [6.891, 1.508, 23.788], [8.623, 3.115, 18.788], [5.697, 1.34, 19.995], [8.36, 5.012, 22.393], [5.637, 1.509, 22.206], [5.599, -0.241, 24.163], [1.964, 8.662, 17.921], [5.598, 6.765, 24.162], [1.998, 1.973, 18.971], [4.499, -0.222, 20.635], [2.72, 0.041, 16.92], [0.344, 3.261, 24.154], [9.476, 6.76, 22.681], [1.649, 2.138, 14.743], [9.537, 6.646, 20.618], [7.489, 2.043, 19.94], [4.687, -0.046, 17.143], [1.266, 1.649, 16.908], [6.893, 8.507, 23.788], [6.19, -0.364, 18.704], [3.112, 1.511, 22.402], [5.64, 8.505, 22.204], [9.474, 3.26, 22.68], [0.345, -0.24, 24.155], [7.402, 4.739, 19.182], [8.361, 8.509, 22.394], [4.626, 3.261, 20.418], [9.819, 6.514, 16.67], [4.224, 6.763, 22.692], [1.312, 9.818, 19.578], [8.041, 6.758, 24.211], [2.786, 3.26, 24.214], [6.614, 7.112, 19.449], [5.598, 3.263, 24.163], [10.077, 3.25, 20.477], [8.039, 3.26, 24.206], [1.636, 8.509, 23.788], [8.882, 8.376, 18.62], [0.344, 6.76, 24.155], [4.092, 8.702, 18.154], [1.907, 4.693, 18.809], [5.66, 5.306, 19.981], [4.766, 1.712, 18.228], [0.507, 1.202, 20.073], [0.387, 5.004, 22.198], [5.781, 9.511, 15.69], [1.638, 5.008, 23.786], [6.893, 5.01, 23.788], [4.34, 6.814, 20.568], [9.013, 8.963, 14.864], [10.102, 1.192, 15.705], [9.474, -0.239, 22.682], [3.109, 8.513, 22.402], [2.785, -0.239, 24.217], [3.11, 5.012, 22.4], [0.384, 1.508, 22.2], [8.04, -0.241, 24.209], [4.225, -0.239, 22.693], [9.535, -0.142, 20.62], [8.282, 6.479, 18.216], [10.23, 8.523, 20.064], [5.248, 8.531, 19.854], [4.226, 3.263, 22.691], [0.372, 3.604, 16.583], [3.5, 3.349, 18.599], [4.672, 4.992, 18.3], [0.386, 8.506, 22.2], [8.357, 1.509, 22.394], [1.638, 1.51, 23.786], [2.784, 6.76, 24.215], [0.455, 5.228, 20.105], [8.507, -0.334, 16.895], [7.552, 2.541, 17.214], [3.53, 2.924, 14.791], [9.771, 4.95, 18.549], [8.233, -0.038, 12.273], [7.14, 6.595, 16.64], [8.636, 6.56, 14.554], [2.35, 6.906, 16.851], [4.258, 1.001, 14.9], [0.123, 4.785, 14.031], [2.712, 4.939, 14.798], [9.09, 2.347, 13.102], [5.859, 0.19, 14.04], [8.229, 3.854, 15.113], [0.471, 9.473, 16.946], [2.984, 2.961, 16.733], [10.107, 2.954, 14.685], [0.957, 5.479, 17.063], [0.763, 9.576, 14.469], [4.85, 6.135, 15.966], [1.073, 7.208, 19.206], [10.013, 1.521, 18.348]]}, "run_times": ["melt and quench of 2 cells with the learned potential PET-MAD, 64 runs (166 atoms): 2,729 to 7,114 s each on 4 vCPUs (AMD EPYC, Intel Xeon).", "r²SCAN relaxation, 127 runs (166 atoms): 375 to 3,554 s each on 16 vCPUs (AMD EPYC, Intel Xeon).", "HSE06 single point, 3 runs (166 atoms): 745 to 1,917 s each on 16 vCPUs (AMD EPYC, Intel Xeon)."]}